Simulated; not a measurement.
{"formula": "Sr2FeInO5", "space_group": "Cmc2_1", "property": "orbital make-up of the electronic states", "method": {"name": "r²SCAN+U (U = 2.5 eV on Fe), with Löwdin's projections of the states", "program": "our DFT code", "known_error": "In our tests on eleven compounds of Cr to Ni, VASP's U, which acts on other orbitals than our DFT code's, gave the d states 1 to 9 points more of the valence edge, in one made the lowest empty state another band's, and moved the d states' centre up by up to 0.4 eV and the anion's p down by up to 0.6 in the five where those were compared, while another choice of orbitals often changes a share by 10 to 60% of itself."}, "notes": ["Our DFT code projects the states on free atoms' orbitals, made orthogonal by Löwdin's method, and our own script averages over energy, so counts and shares are approximate.", "A shell's centre is the mean energy of the middle 80% of its filled states, over all its element's atoms, and its marks are the means around their 10% and 90% points. Its count includes its share of the bonds, so a formally empty shell has one too.", "What a shell has below the lowest energy that is counted, as in the 2s bands of N, O and F, is left out, so its count can be short.", "Energies are from the valence-band top, and states are counted down to −12 eV, or −17 for In 5s. A shell may have gaps between its marks, so its centre is a mean and needn't be a level. Weight in a distant band can pull a mark far out, and the centre too.", "The U lowers the filled states of the shell that it acts on and raises the empty ones, so these figures depend on its size.", "The shares of the highest filled and the lowest empty state are means over any states that are degenerate with them. Those within 0.3 eV can differ, since a flatter band nearby can outweigh that state.", "The rest of the states lies in shells that aren't named, such as most elements' outer s, or in no orbital, as between the atoms. Most metals' empty p shells aren't projected on, so their neighbours' counts and shares take in part of that weight.", "The empty d shell of Sr is projected on for the shares, and not for the counts.", "The d shell of Sr is wide enough to take in part of the neighbours' states, so its weight in the filled states can be too high.", "These states are calculated without spin–orbit coupling, which would split In 5p.", "The remaining notes are on the crystal's structure and ground state.", "In our tests on oxides, the gap in r²SCAN with a U missed measured ones by 0.5 eV on average, and was about as often too wide as too narrow.", "r²SCAN+U can choose the wrong magnetic order, or give one to a crystal that really has none."], "caution": "The crystal's structure or ground state is in some doubt; see the notes after the results.", "values": {"filled_shells": {"Fe 3d": {"electrons_per_atom": 5.7, "centre_eV": -4.91, "lower_mark_eV": -6.1, "upper_mark_eV": -1.1}, "In 5s": {"electrons_per_atom": 0.6, "centre_eV": -4.47, "lower_mark_eV": -5.5, "upper_mark_eV": -2.9}, "In 5p": {"electrons_per_atom": 0.7, "centre_eV": -2.63, "lower_mark_eV": -4.0, "upper_mark_eV": -1.4}, "O 2p": {"electrons_per_atom": 5.2, "centre_eV": -1.67, "lower_mark_eV": -4.0, "upper_mark_eV": -0.3}}, "shares_within_0.3_eV_of_the_valence_band_top_percent": {"O 2p": 86, "Fe 3d": 8, "Sr 4d": 2, "the rest": 3}, "shares_within_0.3_eV_of_the_conduction_band_bottom_percent": {"Fe 3d": 83, "O 2p": 12, "Sr 4d": 2, "In 5s": 1, "the rest": 2}, "shares_of_the_highest_filled_state_percent": {"O 2p": 90, "Fe 3d": 4, "Sr 4d": 3, "the rest": 3}, "shares_of_the_lowest_empty_state_percent": {"Fe 3d": 42, "In 5s": 13, "O 2p": 11, "Sr 4d": 4, "In 5p": 1, "the rest": 29}}, "structure": {"cell": {"a": 3.328, "b": 14.189, "c": 10.471}, "sites": [["Sr", "4a", 0, 0.1179, 0], ["Sr", "4a", 0, 0.1328, 0.4223], ["Fe", "4a", 0, 0.4925, 0.2351], ["In", "4a", 0, 0.2168, 0.703], ["O", "4a", 0, 0.0544, 0.6729], ["O", "4a", 0, 0.286, 0.0661], ["O", "4a", 0, 0.2976, 0.3367], ["O", "4a", 0, 0.3752, 0.6983], ["O", "4a", 0, 0.4998, 0.9128]], "relaxed_in": "r²SCAN+U (U = 2.5 eV on Fe)", "starting_structure": "a calculated one from the Alexandria database"}, "ground_state": {"method": "r²SCAN+U", "program": "our DFT code", "energy_above_hull_meV_per_atom": 42, "magnetic_order": "antiferromagnetic"}, "notes_on_the_results": {"notes": ["The remaining notes are on the crystal's structure and ground state.", "The crystal's relaxation moved far from the starting structure."]}, "run_times": {"this_property": ["Our DFT code, r²SCAN+U single point with density of states, 2 runs (36 atoms, 48 k-points, 432-point k-mesh for the density of states, spin-polarised): 4.8 min each on 16 vCPUs (AMD EPYC).", "Of these, the runs added for the analysis of the shells (methods run: r²SCAN+U) used 77 vCPU-minutes.", "Of these, the runs added for the analysis of the band edges (methods run: r²SCAN+U) used 77 vCPU-minutes.", "A calculation may also rest on runs that weren't added for it."]}}